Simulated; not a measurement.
{"title": "Selective deposition: Ru(EtCp)₂ [bis(ethylcyclopentadienyl)ruthenium] on a layer of the inhibitor Si(nPr)Cl₃ [trichloro(propyl)silane] on bare Ru(0001)", "layer": {"each_molecule_binds_by": "Si(nPr)Cl₃ → SiC₃H₇Cl* + 2 Cl*", "molecules_in_the_full_cell": 2, "molecules_per_nm2": 1.3, "note": "The layer is taken as given here, whether or not it would form and last at a process's temperature."}, "notation": "A star marks what is bound to the surface, and an inhibitor's group is written as its formula in square brackets.", "series": [{"series": "Selective deposition: Ru(EtCp)₂ [bis(ethylcyclopentadienyl)ruthenium] on a layer of Si(nPr)Cl₃ [trichloro(propyl)silane] on each surface", "what_changes": "the surface"}, {"series": "Selective deposition: each precursor on a layer of Si(nPr)Cl₃ [trichloro(propyl)silane] on bare Ru(0001)", "what_changes": "the precursor"}, {"series": "Selective deposition: Ru(EtCp)₂ [bis(ethylcyclopentadienyl)ruthenium] on a layer of each inhibitor on bare Ru(0001)", "what_changes": "the inhibitor"}], "method": {"slab": "The slab was cut from the bulk crystal, with 4 atomic layers. The lowest 2 are held at the bulk's places. Its pattern was then repeated in a wider cell. Learned potentials proposed the layer's packing. For this record DFT relaxed all but the 50 held atoms of the slab's 128 (Ru₁₀₀Si₂C₆H₁₄Cl₆), in a periodic cell of 13.49 by 13.49 Å at 120° (1.57 nm²) that is 27.5 Å high. Those atoms and that height are the full layer's.", "dft": "Plane-wave PAW DFT, with a cutoff of 510 eV (around which the plane waves fade out), a 2×2 mesh of k-points shifted from Γ by 0.5 and 0.5 of a step, Gaussian smearing of 0.2 eV and a dipole correction. Each gas is one molecule in a box, at the same cutoff. Structures were converged on r²SCAN+rVV10's own forces, to 0.05 eV/Å, or at worst 0.1, unless a doubt says otherwise, by our optimiser, in which a learned potential only chooses the next point. Each energy is then a single point with a search for lower electronic states, magnetic ones included. The values in optB88-vdW and rev-vdW-DF2 are such single points on r²SCAN+rVV10's structures, and not those methods' own minima or saddles.", "search": "The structures were proposed by the potential PET-MAD (PET-MAD-S 1.6, learned from r²SCAN without spin), with D3(BJ) added. For binding, the whole precursor was dropped on the layer from up to 32 starts, and the lowest were briefly annealed with the layer. A reaction's own start counts as bound too, unless the potential's way in to it has a hump that would hinder it. A lower start behind such a hump is noted, or listed as a reaction if it binds by over 1.8 eV. Each search's energies count from the lowest, in DFT, of a few forms of the layer alone, among them any lower one that it had itself made. These reactions were searched, unless a note says otherwise: the sort that is fastest on the clean face and up to two others, at the roomiest places that the layer leaves, and the likeliest of a few sorts of attack on the inhibitor. For each, the precursor was lowered into the layer from up to 32 starts, held with its bonds half made, and annealed. The lowest structures were climbed to saddles, or scanned along those bonds. Where the top was low, the precursor was also drawn back out by stages, to look for a higher point on its way in. DFT then converged the best path's top and its products, but didn't follow the path between them. A saddle has a negative curvature in DFT along the reacting bonds, and may have soft unstable motions besides. Where none was reached, the top is a structure that springs held, without the springs' energy, which can lie above or below the true saddle. Where the way in has a top too, the values are for the one whose free energy at 500 K is estimated to be higher, and each rate takes whichever is higher by its own method and temperature. A second learned potential also annealed some of the best structures, and its structure is used where DFT found that clearly lower. A lower pose or path, or another reaction altogether, may exist.", "warnings": "The optimiser's points go through the program's interface for dynamics, which can warn of a trajectory's energy whenever the search jumps to an unrelated structure. A real change of electronic state at a given structure shows against its single point, and is then listed as a doubt.", "states": "All of these are r²SCAN+rVV10's, unless a key names another method. An atom's number is its place in the cell, and a bonded neighbour is any atom within about 1.3 times the sum of the covalent radii, which at a saddle can be a mere contact. Energies count from the surface before the step, with any arriving gas far away. The dipole is the whole cell's, and is positive where its positive end is on top. The room above a site is the mean distance to the inhibitors' nearest heavy atom from points 1.5, 3 and 4.5 Å above it, each counted up to 6 Å. Positions are those of the precursor and the atoms that hold it, with the vacuum along +z.", "rates": "Rates are by transition-state theory, from each named method's energies on r²SCAN+rVV10's structures, with a value for each temperature. The spread is the range of the methods' logarithms. rev-vdW-DF2 and optB88-vdW are close kin, so their agreement shows little. Gases are ideal, with their translation, rigid rotation, symmetry number and spin. Estimated vibrations come from a rule of ours, which turns a gas's rigid motions into soft vibrations and is fitted to calculated ones, so their prefactors are only typical ones. On 919 calculated states, most of them outside that fit, it misses the free energy's thermal part by 12% on average (about 13-fold in a rate at 280 °C), and by far more with bulky ligands, so it's shifted to match a like calculated state where there is one. For a bulky precursor that is bonded or reacting on an insulator's layer, that shift instead comes from fits of ours to how tightly its structure is held, made on about 4,000 calculated states. With each face left out in turn, they miss those states' thermal part by 5% on average (about threefold in a rate at 250 °C). They're less sure in the most crowded states, and at a top that is no saddle. On a conductor's layer the same fits are used, and are less sure, since they were made on insulators. They're corrected there by half of their mean miss on the clean face, for that precursor or else for others. Every site is taken to cover 0.2 nm², to match the calculated one, to ignore its neighbours and to trap each molecule that strikes it while it's empty. Desorption follows from that by detailed balance. “At once” marks a constant over kT/h, about 10¹³ s⁻¹, where this theory fails and no spread is given. A reaction's rate is how fast an unreacted site is converted for good, if that were its only reaction. A product can fall back until its by-product leaves, or until a further step uses it up, which is assumed to take a second. Only the time that a site spends unreacted is counted, so a rate can exceed that step's. An H atom that splits off an arriving molecule on a metal is assumed not to return. The rate includes the wait for a molecule, so it can't exceed the collisions, and methods that all reach that limit may still differ on the barrier. Tunnelling, other conformers and a weakly bound molecule's free gliding are left out, so the spread isn't the whole error. These are single steps on an ideal face, and not rates of growth."}, "known_errors": ["This method's transition states missed our check against measurements: r²SCAN+rVV10 put 18 of 19, mostly of small molecules on silicon and metals, lower against the gas than experiments do, and was off by 0.38 eV on average (76% of their mean size, or 3.7 decades in a rate at 250 °C), and rev-vdW-DF2 by 0.30 eV (59%). A second check judged r²SCAN+rVV10's mean errors by pass marks that we fixed beforehand. Its measurements are mostly of small molecules, and its desorptions mostly of weakly bound ones, near 200 K. The 55 free-energy barriers to desorption from metals were 22% off, mostly too high, which passes, but is no better than guessing one value for all (rev-vdW-DF2 was 30% off, mostly too low, and misses). Without Au and Ag r²SCAN+rVV10's error is 32%, which would miss. The 31 on bare oxides and graphite were 18% off, which passes (rev-vdW-DF2 was 29% off, and misses). The 20 prefactors of desorption were 1.5 decades off, mostly too high, which only just passes, but is no better than guessing one value for all. The 16 free-energy barriers to a first reaction on metals were 26% off, mostly too low, which misses (rev-vdW-DF2 was 26% off, mostly too low, and misses). The 14 free-energy barriers to a layer's decomposition on metals were 51% off, mostly too high, which misses, and is no better than guessing one value for all (rev-vdW-DF2 was 50% off, and misses). The worst was four times too high, in a perfect layer that left its fragments no free site, and 3 more layers gave no value. The 10 chances that a precursor reacts at a collision were 4.2 decades off, too high in 8, which misses, and is no better than guessing one value for all (rev-vdW-DF2 was 4.0 decades off, too high in 8, and misses). About half of those references are our estimates from the dose that saturates a face, whereas the calculation is for its best site. The 12 chances that H₂ or CH₄ reacts at a collision with a metal were 1.6 decades off, too high in 12, which passes (rev-vdW-DF2 was 1.0 decades off, too high in 10, and passes). The 43 full layers' densities were 27% off, which misses. On metals the outcome was right for 42 of 43 molecules that react on heating, and 18 of 27 that leave whole, which misses. Another 5 of its slowest cases hadn't ended. No rate was checked for a precursor of Mo, Ru or Hf, on a native oxide, or for any precursor on a layer.", "The layer is one packing in a small periodic cell, on an ideal slab, and a missing molecule repeats in every cell. A real layer has a range of gaps, and boundaries and dirt, and can spread aside to make room. A co-reactant can also change it, as by hydrolysing a silane's remaining ligands. So these numbers don't say whether a real film grows. No barrier in a layer has been checked against a measurement.", "Forty cases on layers were searched again, from another seed and with twice the effort. In r²SCAN+rVV10, 76 bound states moved by 0.06 eV on average (5% of the binding), and three were lower by 0.2 to 0.9 eV. 126 reactions' tops moved by 0.15 eV (13% of their mean distance from the gas's level): 12 were lower by 0.2 to 1.3 eV, and 14 higher by 0.2 to 1.0. So the fastest rate at 250 °C moved over a hundredfold on 17 of 75 faces. Both searches share their potentials and their rules for sites, and can miss the same path.", "Outside the rates, energies are electronic ones, extrapolated to no smearing, with no zero-point, thermal or entropy terms and no spin–orbit coupling. They hold for this slab and coverage, and the slab's size wasn't varied for this case.", "These are calculated steps on ideal slabs, and no forecast of whether or where a film grows, even where the methods agree. A rule that we built on such steps called 22 of 50 published cases of selective deposition rightly (44%), where always saying “no selectivity” gets 25."], "on_the_full_layer": {"the_layer_alone": {"room_above_the_roomiest_site_Å": 3.5, "work_function_eV": 4.51, "dipole_e_Å": 0.55}, "binding": {"value": {"quantity": "adsorption energy of the whole precursor, which is negative where it binds", "eV": {"r²SCAN+rVV10": -1.73, "optB88-vdW": -1.48, "rev-vdW-DF2": -1.33}, "agreement": "The slab's 3 methods with dispersion agree on the sign, and span 0.40 eV, or 23% of r²SCAN+rVV10's value."}, "held_by": "bonding of its C to the face's Ru", "shortest_distances_Å": {"its C to the face's Ru": 2.35}, "height_of_its_Ru_above_the_undisturbed_layer's_highest_heavy_atom_Å": -1.5, "bader_charge_of_the_bound_molecule_e": 0.05}, "reactions": [{"sort": "scission of one of its C–H bonds", "equation": "Ru(EtCp)₂ → C₁₄H₁₇Ru* + H*, by C–H scission"}, {"sort": "the reaction of a pose as DFT relaxed it", "equation": "Ru(EtCp)₂ → its products* (C–H parted)", "outcome": "A pose that the learned potential had reached from the gas, with springs keeping the precursor whole, reacted as DFT relaxed it. No barrier before that pose was searched for.", "doubts": ["Some of these results are doubtful; see the notes after them."], "values": [{"quantity": "reaction energy with all the products on the surface, from the layer and the gas apart", "eV": {"r²SCAN+rVV10": -1.07, "optB88-vdW": -1.01, "rev-vdW-DF2": -0.77}, "agreement": "The slab's 3 methods with dispersion agree on the sign, and span 0.30 eV, or 28% of r²SCAN+rVV10's value."}], "states": [{"state": "the products on the surface", "energy_eV": -1.07, "height_of_its_Ru_above_the_undisturbed_layer's_highest_heavy_atom_Å": -3.5, "bonded_neighbours_Å": {"Ru129": "C130 2.06, C152 2.21, C151 2.23, C146 2.25, C150 2.29, C147 2.32, Ru83 2.48, Ru79 2.63, Ru78 2.79"}, "bader_charges_e": {"Ru129": 0.49}, "work_function_eV": 3.98, "dipole_e_Å": 1.0}], "notes_on_the_results": {"doubts": ["The search moved inhibitors by up to 1.6 Å across the face, and the energies include that. No barrier to those moves was calculated, so the layer may block more than this shows."]}}], "not_searched": ["No further reaction was searched, since in the learned potential the precursor reacts freely with the face itself."], "rates": {"celsius": [150, 250, 350], "gas_pressure_Pa": 10, "log10_collisions_with_a_site_per_second": [4.2, 4.1, 4.1], "the_whole_molecule": {"vibrations": "estimated", "entropy_of_adsorption_J_per_mol_K_at_250_C_and_1_bar": -195, "desorption": {"log10_prefactor_per_second_at_250_C": 18.1, "arrhenius_activation_energy_eV_at_250_C": {"r²SCAN+rVV10": 1.7, "rev-vdW-DF2": 1.3, "optB88-vdW": 1.45}, "log10_rate_constant_per_second": {"r²SCAN+rVV10": [-2.2, 1.7, 4.3], "rev-vdW-DF2": [2.5, 5.5, 7.5], "optB88-vdW": [0.8, 4.1, 6.3], "spread": [4.7, 3.8, 3.2]}}, "log10_share_of_sites_taken_if_it_did_not_react": {"r²SCAN+rVV10": [0.0, 0.0, -0.4], "rev-vdW-DF2": [0.0, -1.4, -3.4], "optB88-vdW": [0.0, -0.3, -2.2], "spread": [0.0, 1.4, 3.0]}}, "reactions": [{"equation": "Ru(EtCp)₂ → C₁₄H₁₇Ru* + H*, by C–H scission"}, {"equation": "Ru(EtCp)₂ → its products* (C–H parted)", "note": "No barrier was found on the path to its product. By r²SCAN+rVV10 at 150 °C its product mostly falls back, so its rate rests on the assumed further step, and would be higher if that is quicker.", "vibrations": "estimated", "log10_rate_per_site_per_second_if_it_were_the_only_reaction": {"r²SCAN+rVV10": [-6.3, -5.0, -4.6], "rev-vdW-DF2": [-5.2, -5.5, -6.8], "optB88-vdW": [-4.1, -3.5, -4.9], "spread": [2.2, 2.0, 2.2]}}]}}, "on_the_layer_with_one_molecule_missing": {"the_layer_alone": {"room_above_the_roomiest_site_Å": 5.2, "work_function_eV": 4.69, "dipole_e_Å": 0.42}, "binding": {"value": {"quantity": "adsorption energy of the whole precursor, which is negative where it binds", "eV": {"r²SCAN+rVV10": -2.85, "optB88-vdW": -2.39, "rev-vdW-DF2": -2.38}, "agreement": "The slab's 3 methods with dispersion agree on the sign, and span 0.47 eV, or 16% of r²SCAN+rVV10's value."}, "held_by": "bonding of its Ru to the face's Ru and bonding of its C to the face's Ru", "shortest_distances_Å": {"its C to the face's Ru": 2.14, "its Ru to the face's Ru": 2.45}, "height_of_its_Ru_above_the_undisturbed_layer's_highest_heavy_atom_Å": -1.3, "bader_charge_of_the_bound_molecule_e": -0.33}, "reactions": [{"sort": "scission of one of its C–H bonds", "equation": "Ru(EtCp)₂ → C₁₄H₁₇Ru* + H*, by C–H scission", "outcome": "DFT converged a saddle, which in the learned potential leads from the whole precursor to the products. On the way in between the inhibitors, the potential found no hump that lay above both its own top of the reaction and a level 1.1 eV under the gas.", "values": [{"quantity": "energy of the saddle, from the layer and the gas apart", "eV": {"r²SCAN+rVV10": -2.5, "optB88-vdW": -1.9, "rev-vdW-DF2": -2.0}, "agreement": "The slab's 3 methods with dispersion agree on the sign, and span 0.60 eV, or 24% of r²SCAN+rVV10's value."}, {"quantity": "barrier, from the bound precursor to the saddle", "eV": {"r²SCAN+rVV10": 0.35, "optB88-vdW": 0.49, "rev-vdW-DF2": 0.38}, "agreement": "The slab's 3 methods with dispersion span 0.14 eV, or 40% of r²SCAN+rVV10's value."}, {"quantity": "that top less the same reaction's on the clean face, each from its own reactants apart, in its own cell and at its own best site, which needn't be the same one", "eV": {"r²SCAN+rVV10": 0.45, "optB88-vdW": 0.5, "rev-vdW-DF2": 0.52}, "agreement": "The slab's 3 methods with dispersion agree on the sign, and span 0.07 eV, or 16% of r²SCAN+rVV10's value."}, {"quantity": "reaction energy with all the products on the surface, from the layer and the gas apart", "eV": {"r²SCAN+rVV10": -3.21, "optB88-vdW": -2.63, "rev-vdW-DF2": -2.7}, "agreement": "The slab's 3 methods with dispersion agree on the sign, and span 0.58 eV, or 18% of r²SCAN+rVV10's value."}], "states": [{"state": "the reaction's top", "energy_eV": -2.5, "lengths_Å": {"C116–H123": 1.55, "H123–Ru84": 1.76, "C116–Ru84": 2.08}, "height_of_its_Ru_above_the_undisturbed_layer's_highest_heavy_atom_Å": -1.4, "bonded_neighbours_Å": {"Ru84": "H123 1.76, C116 2.08, 10 Ru at 2.66 to 2.88", "C116": "C122 1.45, C117 1.46, Ru84 2.08, Ru115 2.13", "H123": "Ru84 1.76, Ru80 2.00"}, "bader_charges_e": {"Ru84": 0.13, "C116": -0.29, "H123": -0.04}, "work_function_eV": 3.7, "dipole_e_Å": 1.25}, {"state": "the products on the surface", "energy_eV": -3.21, "lengths_Å": {"C116–H123": 5.95, "H123–Ru84": 5.73, "C116–Ru84": 2.05}, "height_of_its_Ru_above_the_undisturbed_layer's_highest_heavy_atom_Å": -1.3, "bonded_neighbours_Å": {"Ru84": "C116 2.05, 9 Ru at 2.61 to 2.75", "C116": "C122 1.45, C117 1.46, Ru84 2.05, Ru115 2.25", "H123": "Ru90 1.88, Ru95 1.88, Ru94 1.92"}, "bader_charges_e": {"Ru84": 0.15, "C116": -0.27, "H123": -0.29}, "work_function_eV": 3.74, "dipole_e_Å": 1.22}], "positions_Å": {"the reaction's top": "Ru79 4.10 0.76 12.28; Ru80 1.35 0.73 12.33; Ru84 2.72 3.09 12.43; Ru87 6.80 5.41 12.46; Ru91 8.12 7.78 12.30; Ru92 5.36 7.78 12.34; Ru115 4.30 4.44 14.42; C116 2.71 3.04 14.51; C117 3.67 2.36 15.38; C118 4.22 0.98 15.29; C119 5.68 0.81 15.66; C120 3.89 3.21 16.48; C121 3.06 4.35 16.38; C122 2.27 4.24 15.20; H123 1.77 2.20 13.61; H124 3.59 0.33 15.92; H125 4.04 0.54 14.28; H126 6.31 1.45 15.03; H127 6.00 -0.22 15.51; H128 5.86 1.08 16.70; H129 4.60 3.02 17.27; H130 3.02 5.16 17.09; H131 1.47 4.89 14.90; C132 6.03 5.34 15.42; C133 7.23 5.66 14.65; C134 8.57 5.20 15.15; C135 8.64 3.72 15.47; C136 7.03 7.00 14.13; C137 5.68 7.48 14.46; C138 5.07 6.39 15.25; H139 6.13 4.75 16.33; H140 9.39 5.47 14.44; H141 8.83 5.78 16.05; H142 8.32 3.12 14.60; H143 7.98 3.45 16.29; H144 9.66 3.41 15.72; H145 7.91 7.71 14.23; H146 5.57 8.49 14.84; H147 4.34 6.66 16.01"}}], "not_searched": ["No further reaction was searched, since in the learned potential the precursor reacts freely with the face itself."], "rates": {"celsius": [150, 250, 350], "gas_pressure_Pa": 10, "log10_collisions_with_a_site_per_second": [4.2, 4.1, 4.1], "the_whole_molecule": {"vibrations": "estimated", "entropy_of_adsorption_J_per_mol_K_at_250_C_and_1_bar": -213, "desorption": {"log10_prefactor_per_second_at_250_C": 19.1, "arrhenius_activation_energy_eV_at_250_C": {"r²SCAN+rVV10": 2.82, "rev-vdW-DF2": 2.35, "optB88-vdW": 2.36}, "log10_rate_constant_per_second": {"r²SCAN+rVV10": [-14.5, -8.1, -3.7], "rev-vdW-DF2": [-8.9, -3.6, 0.0], "optB88-vdW": [-9.1, -3.7, -0.1], "spread": [5.6, 4.5, 3.7]}}, "log10_share_of_sites_taken_if_it_did_not_react": {"r²SCAN+rVV10": [0.0, 0.0, 0.0], "rev-vdW-DF2": [0.0, 0.0, 0.0], "optB88-vdW": [0.0, 0.0, 0.0], "spread": [0.0, 0.0, 0.0]}}, "reactions": [{"equation": "Ru(EtCp)₂ → C₁₄H₁₇Ru* + H*, by C–H scission", "note": "By r²SCAN+rVV10 at 350 °C its H could return within a second, so its rate holds only if that H is carried off.", "vibrations": "estimated", "over_its_transition_state_from_the_bound_molecule": {"log10_prefactor_per_second_at_250_C": 12.8, "arrhenius_activation_energy_eV_at_250_C": {"r²SCAN+rVV10": 0.22, "rev-vdW-DF2": 0.25, "optB88-vdW": 0.36}, "log10_rate_constant_per_second": {"r²SCAN+rVV10": [10.1, 10.6, 11.0], "rev-vdW-DF2": [9.8, 10.4, 10.8], "optB88-vdW": [8.5, 9.3, 9.9], "spread": [1.6, 1.3, 1.1]}}, "log10_reverse_rate_constant_per_second": {"r²SCAN+rVV10": [4.7, 6.2, 7.3], "rev-vdW-DF2": [4.9, 6.4, 7.4], "optB88-vdW": [4.6, 6.1, 7.2], "spread": [0.3, 0.3, 0.2]}, "log10_chance_that_a_colliding_molecule_reacts_before_it_leaves": {"r²SCAN+rVV10": [0.0, 0.0, 0.0], "rev-vdW-DF2": [0.0, 0.0, 0.0], "optB88-vdW": [0.0, 0.0, 0.0], "spread": [0.0, 0.0, 0.0]}, "log10_rate_per_site_per_second": {"r²SCAN+rVV10": [4.2, 4.1, 4.1], "rev-vdW-DF2": [4.2, 4.1, 4.1], "optB88-vdW": [4.2, 4.1, 4.1], "spread": [0.0, 0.0, 0.0]}}]}}, "run_times": ["annealing of the layer with the learned potential PET-MAD and D3(BJ), 2 runs (114 to 128 atoms): 208 to 460 s each on 16 vCPUs (AMD EPYC, Intel Xeon).", "search for the precursor's poses on the layer with the learned potential PET-MAD and D3(BJ), 2 runs (147 to 161 atoms): 1,049 to 1,063 s each on 16 vCPUs (AMD EPYC).", "search for the precursor's reaction in the layer with the learned potential PET-MAD and D3(BJ), 2 runs (147 to 161 atoms): 2,370 to 2,571 s each on 16 vCPUs (AMD EPYC).", "r²SCAN+rVV10 relaxation of a molecule in the DFT code, with the learned potential PET-MAD choosing the steps (33 atoms): 253 s on 16 vCPUs (AMD EPYC).", "r²SCAN+rVV10 single point of a molecule in the DFT code, with a search for lower electronic states (33 atoms): 33 s on 16 vCPUs (AMD EPYC).", "r²SCAN+rVV10 relaxation, with the learned potential PET-MAD choosing the steps, 15 runs (114 to 161 atoms): 186 to 2,144 s each on 16 vCPUs (AMD EPYC, Intel Xeon).", "anneals by molecular dynamics, and relaxations with a learned potential, and not DFT, 6 runs (147 to 161 atoms): 121 to 273 s each on one shared H100.", "r²SCAN+rVV10 single point, with a search for lower electronic states, 9 runs (114 to 161 atoms): 1,240 to 5,302 s each on 16 vCPUs (AMD EPYC, Intel Xeon).", "r²SCAN+rVV10 search for a saddle in the DFT code, with the learned potential PET-MAD choosing the steps, 3 runs (147 to 161 atoms): 268 to 6,354 s each on 16 vCPUs (AMD EPYC, Intel Xeon).", "rev-vdW-DF2 single point, with a search for lower electronic states, 9 runs (114 to 161 atoms): 707 to 2,119 s each on 16 vCPUs (AMD EPYC, Intel Xeon).", "optB88-vdW single point, with a search for lower electronic states, 9 runs (114 to 161 atoms): 892 to 3,205 s each on 16 vCPUs (AMD EPYC, Intel Xeon).", "rev-vdW-DF2 single point of a molecule in the DFT code, with a search for lower electronic states (33 atoms): 31 s on 16 vCPUs (Intel Xeon).", "optB88-vdW single point of a molecule in the DFT code, with a search for lower electronic states (33 atoms): 23 s on 16 vCPUs (AMD EPYC)."]}